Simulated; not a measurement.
{"formula": "CsRb2Te2", "space_group": "Cmcm", "property": "optical response and colour of a metal", "method": {"name": "r²SCAN+rVV10", "program": "dft", "known_error": "In our tests on 21 metals, its reflectance near 633 nm missed the measured one by 4 percentage points in the median, but by 19 to 28 in copper, TiN and AuAl₂, and in an earlier test by 38 in VN."}, "notes": ["The spectrum is that of independent particles, without local fields or spin–orbit coupling. The free electrons' damping isn't calculated, but taken as 0.1 eV. The transitions between bands are smeared by 0.1 eV, and their lifetimes, which would smooth peaks and dips, are left out.", "A reflectance is a flat surface's at normal incidence, and the colour is that of its mirror reflection in daylight. They and ε are means over polarisations. The film is free-standing and has that mean ε, and the sunlight is AM1.5G. The sphere is far smaller than the wavelength, and a value for a range is a mean over photon energy.", "The lowest plasmon is taken as the first energy at which ε₁ rises through zero with an ε₂ under 2, or under 5 if that zero is sharp. The strongest peak of energy loss can lie far higher."], "caution": "Some of these results are doubtful; see the notes after them.", "structure": {"cell": {"a": 5.527, "b": 30.32, "c": 5.757}, "sites": [["Cs", "4c", 0, 0.1404, 0.25], ["Rb", "4c", 0, 0.4439, 0.25], ["Rb", "4c", 0, 0.7485, 0.25], ["Te", "4c", 0, 0.016, 0.25], ["Te", "4c", 0, 0.3238, 0.25]], "relaxed_in": "r²SCAN+rVV10", "starting_structure": "a calculated one from the Alexandria database"}, "values": {"unscreened_plasma_energy_of_free_electrons_eV": 1.92, "least_unscreened_plasma_energy_over_polarisations_eV": 0.01, "polarisation_of_plasmon_and_onset": "along c", "lowest_plasmon_eV": 1.46, "interband_onset_eV": 2.57, "width_of_clear_window_above_plasmon_eV": 1.11, "reflectance_percent": {"450 nm": 19, "550 nm": 14, "633 nm": 12, "650 nm": 11}, "permittivity_at_633_nm": {"ε1": 4.2, "ε2": 0.15}, "interband_ε2": {"0.5 eV": 0.0, "0.75 eV": 0.0, "1 eV": 0.0, "1.25 eV": 0.0, "1.5 eV": 0.0, "2 eV": 0.14, "3 eV": 3.7, "5 eV": 4.7}, "colour_CIELAB": {"L*": 44, "a*": 1, "b*": -11, "C*": 11}, "sunlight_absorbed_by_an_opaque_piece_percent": 78, "daylight_through_a_10_nm_film_percent": 92, "width_of_hyperbolic_range_eV": 1.11, "absorption_of_a_small_sphere_in_water_um2_per_um3": {"400 to 700 nm": 2.5, "700 to 1350 nm": 8.9}, "mean_interband_ε2_from_800_to_2500_nm": 0.0}, "ground_state": {"method": "r²SCAN+rVV10", "program": "dft", "energy_above_hull_meV_per_atom": 75, "magnetic_order": "none"}, "notes_on_the_results": {"notes": ["The free electrons' plasma energy is 1.92 eV (0.0 along a, 0.0 along b and 3.3 along c). The plasmon is given for light polarised along c, where the crystal conducts best. With the transitions between bands, the lowest plasmon lies at 1.46 eV, where that polarisation's ε₁ rises through zero and ε₂, with the free electrons' part, is 0.36. By axis, the lowest plasmons are: none under 8 eV along a, none under 8 eV along b and 1.46 eV along c.", "Up to 8 eV, the mean ε₂ of the transitions between bands has local peaks of 3.7 at 3.1 eV and 5.6 at 4.2 eV. For light polarised along c, the ε₂ of the transitions between bands first reaches 1 at 2.57 eV. It stays under 1 from the plasmon up to 2.57 eV, which is a clear window of 1.11 eV.", "At 633 nm, depending on the polarisation, it reflects 13% along a, 14% along b and 8% along c, a contrast of 6 points.", "Between 0.5 and 5 eV, a small sphere of it in water absorbs with its most prominent peak at 1.14 eV, where its cross-section for each volume is 55 μm² per μm³ and ε is −3.6 + 0.74i for the polarisation that absorbs most. The sphere's plasmon needs ε₁ near −3.5 and a small ε₂.", "From 0.3 eV, the lowest energy that is looked at, to 1.41 eV the crystal is hyperbolic: ε₁ is negative for one polarisation and positive for another, and in both larger in size than ε₂. The loss matters least at 0.87 eV, where ε is 4.0 + 0.00i along a, 4.3 + 0.00i along b and −9.7 + 1.7i along c. Its upper end is set by the negative ε₁, and just beyond it ε is −0.33 + 0.39i along c.", "Its free electrons move almost only along one direction. Such a metal often opens a gap by a Peierls distortion, which needs a larger cell or less symmetry than the relaxation allows.", "The remaining notes are on the crystal's structure and ground state.", "The crystal's relaxation began in space group P2_1/m with 10 atoms in the primitive cell, and ended within 0.03 Å of the higher symmetry of space group Cmcm.", "The ground state's bands, in r²SCAN+rVV10, touch or overlap only slightly, and that functional can close a real gap."]}, "run_times": {"this_property": ["r²SCAN+rVV10 single point with independent-particle optics (10 atoms, 140 k-points, 70-point k-mesh for the optics, 184 bands, k·p interpolation between the k-points): 72 s on 16 vCPUs (Intel Xeon)."]}}